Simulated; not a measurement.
{"material": "YCu₂ on GaSb(110)", "family": "metallic compounds on III–V and II–VI semiconductors", "design": {"semiconductor": "GaSb", "face": "(110)", "contact": "YCu2"}, "name": "YCu₂ on GaSb(110)", "semiconductor": "GaSb", "semiconductor_face": "(110)", "contact": "YCu2", "contact_structure": "relaxed from COD 2310298", "contact_space_group": "Imma", "spin": "none, so any magnetic order is left out", "terminating_element": null, "segregated_element": null, "method": "Periodic cells of alternating semiconductor and contact, each with two interfaces and its own orientation of the contact, which takes the strain. The learned potential PET-MAD chose each cell's endings and arrangement. Our DFT code then relaxed all but the semiconductor's middle in r²SCAN (PAW, 480 eV). A barrier joins r²SCAN's Fermi level to the bulk's HSE06 band edges through the electrostatic potential in that middle, with spin–orbit coupling in the valence edge. It and the interface energy are means of the cell's two interfaces. The interface energy is against the bulk semiconductor and the strained contact, whose strain energy is the learned potential's, at the chemical potentials given, which are in the middle of any range that is left free, and against the pure element for any added atoms. That with no reservoir has each cell at the potentials that favour it least, of those that the two crystals allow. A relaxation has settled once its forces are under 0.12 eV/Å and the next step promises under 0.03 eV, or once they are under 0.35 eV/Å and two steps have gained under 0.03 eV.", "check_against_measurements": {"summary": "This method failed its comparison with measurements on such contacts. Against 47 published barriers of cleanly laid contacts on III–V crystals, nearly all pure metals and two on an antimony-covered face, it was 0.30 eV off (root mean square), and 0.19 eV too low on average. The difference between two contacts on one crystal was 0.22 eV off, which is worse than the 0.17 eV of predicting none, though the difference between two semiconductors under one metal did beat that. These compounds, the ordered alloys and interface energies are unchecked. So these values are this method's, and aren't known to be a real contact's.", "properties": {}}, "notes": ["every interface is clean and at 0 K; the search lets the outer 3 to 4 Å of each crystal mix, which for a reactive metal can take up most or all of the contact, as that may be only 11 Å thick", "the search is short and can miss the lowest arrangement, and the barriers have no image lowering or band bending", "the k-mesh is shifted to leave out the zone's centre, so states at a band's very edge aren't sampled; a negative barrier means that the Fermi level lies in the band, and its size is rough", "VASP supplied the band edges' small steps from the k-mesh to the true extrema, and the spin–orbit shift"], "caution": "Some of these results are doubtful; see the notes after them.", "electron_barrier_eV": 0.09, "hole_barrier_eV": 0.45, "hse06_band_gap_eV": 0.54, "interface_energy_J_per_m2": -0.56, "interface_energy_with_no_reservoir_J_per_m2": -0.3, "values_are": "means over the cells", "cells_without_a_result": 0, "barrier_standard_error_eV": 0.15, "barrier_standard_error_is": "from the difference between a cell's two interfaces", "chemical_potentials_against_the_elements_eV": {"Ga": -0.23, "Sb": -0.23, "Y": -0.39, "Cu": -0.19}, "cells": [{"contact_face": "(101)", "contact_strains_percent": [-1.4, -6.4], "area_angstrom2": 106.4, "formula": "Cu47Ga51Sb53Y31", "electron_barrier_eV": 0.09, "hole_barrier_eV": 0.45, "interface_energy_J_per_m2": -0.56, "rough_electron_barriers_at_the_semiconductors_upper_and_lower_faces_from_the_field_in_its_middle_eV": [0.23, -0.06], "depth_of_the_deepest_atom_whose_bonding_differs_from_the_bulks_angstrom": 4.3, "k_mesh": [4, 4, 1], "largest_force_eV_per_angstrom": 0.045, "relaxation_settled": true, "thickest_mixed_layer_angstrom": 4.6, "contact_atoms": 78, "contact_atoms_over_3.6_angstrom_from_the_semiconductors": 28, "structure_from_the_learned_potential": {"lattice_angstrom": [[8.672, 6.132, 0.0], [-8.672, 6.132, 0.0], [-1.467, -0.566, 40.667]], "species": ["Cu", "Cu", "Cu", "Cu", "Cu", "Cu", "Cu", "Cu", "Cu", "Cu", "Cu", "Cu", "Cu", "Cu", "Cu", "Ga", "Cu", "Y", "Y", "Sb", "Y", "Y", "Ga", "Ga", "Sb", "Y", "Y", "Y", "Sb", "Sb", "Sb", "Y", "Sb", "Sb", "Sb", "Sb", "Ga", "Ga", "Ga", "Ga", "Ga", "Sb", "Ga", "Ga", "Sb", "Ga", "Sb", "Sb", "Sb", "Sb", "Sb", "Sb", "Ga", "Ga", "Ga", "Ga", "Sb", "Sb", "Sb", "Sb", "Ga", "Ga", "Ga", "Ga", "Sb", "Sb", "Sb", "Sb", "Ga", "Ga", "Ga", "Ga", "Sb", "Sb", "Sb", "Sb", "Ga", "Ga", "Ga", "Ga", "Sb", "Sb", "Sb", "Sb", "Ga", "Ga", "Ga", "Ga", "Sb", "Sb", "Sb", "Sb", "Ga", "Ga", "Ga", "Ga", "Sb", "Ga", "Ga", "Sb", "Ga", "Sb", "Sb", "Ga", "Ga", "Ga", "Sb", "Ga", "Sb", "Sb", "Sb", "Ga", "Sb", "Sb", "Ga", "Sb", "Ga", "Y", "Ga", "Ga", "Ga", "Ga", "Cu", "Sb", "Sb", "Y", "Y", "Ga", "Y", "Y", "Y", "Y", "Cu", "Sb", "Cu", "Sb", "Cu", "Cu", "Cu", "Ga", "Cu", "Cu", "Sb", "Cu", "Cu", "Cu", "Cu", "Cu", "Cu", "Cu", "Y", "Y", "Y", "Y", "Y", "Y", "Y", "Y", "Cu", "Cu", "Cu", "Cu", "Cu", "Cu", "Cu", "Cu", "Cu", "Cu", "Cu", "Cu", "Cu", "Cu", "Cu", "Cu", "Y", "Y", "Y", "Y", "Y", "Y", "Y", "Y"], "cartesian_positions_angstrom": [[-0.388, 9.518, -16.547], [-4.526, 6.432, -16.565], [3.706, 8.576, -16.562], [-0.45, 5.647, -16.639], [-2.456, 1.702, -16.441], [-6.877, 7.407, -16.442], [-2.891, 9.919, -16.379], [2.058, 4.284, -16.02], [-2.037, 3.702, -15.247], [2.239, 6.643, -15.177], [6.536, 5.651, -15.03], [-2.52, 6.086, -15.225], [-4.33, 4.401, -14.925], [2.069, 9.268, -14.888], [4.122, 4.94, -14.82], [0.259, 11.071, -14.766], [-6.182, 5.834, -14.806], [-4.521, 8.227, -14.4], [-0.431, 7.992, -14.224], [0.077, 4.9, -14.294], [0.034, 1.778, -14.235], [4.646, 7.766, -14.05], [5.419, 4.435, -12.84], [-0.999, 11.463, -12.527], [2.101, 7.841, -12.382], [-2.34, 4.743, -12.383], [2.326, 4.757, -12.346], [-6.562, 4.78, -12.26], [-2.513, 7.805, -12.024], [2.194, 1.682, -12.062], [-2.0, 1.674, -11.87], [-0.072, 7.597, -10.245], [-0.028, 10.806, -9.898], [4.278, 4.839, -9.913], [-4.288, 4.715, -9.887], [0.025, 4.569, -9.882], [-2.384, 9.352, -9.793], [2.349, 9.177, -9.773], [2.286, 3.009, -9.741], [-2.171, 3.027, -9.641], [0.018, 12.233, -7.614], [-2.181, 7.68, -7.618], [-4.336, 6.111, -7.615], [-0.014, 6.04, -7.596], [2.161, 7.648, -7.588], [4.34, 6.119, -7.597], [-6.494, 7.649, -7.592], [6.518, 7.631, -7.536], [-4.336, 4.599, -5.42], [0.0, 10.731, -5.42], [0.0, 4.599, -5.42], [4.336, 4.599, -5.42], [-2.168, 9.198, -5.42], [2.168, 3.066, -5.42], [2.168, 9.198, -5.42], [-2.168, 3.066, -5.42], [-2.168, 7.665, -3.252], [2.168, 1.533, -3.252], [2.168, 7.665, -3.252], [-2.168, 1.533, -3.252], [0.0, 0.0, -3.252], [4.336, 6.132, -3.252], [-4.336, 6.132, -3.252], [0.0, 6.132, -3.252], [0.0, 10.731, -1.084], [4.336, 4.599, -1.084], [-4.336, 4.599, -1.084], [0.0, 4.599, -1.084], [2.168, 3.066, -1.084], [-2.168, 3.066, -1.084], [-2.168, 9.198, -1.084], [2.168, 9.198, -1.084], [2.168, 1.533, 1.084], [-2.168, 1.533, 1.084], [-2.168, 7.665, 1.084], [2.168, 7.665, 1.084], [4.336, 6.132, 1.084], [0.0, 6.132, 1.084], [-8.672, 6.132, 1.084], [-4.336, 6.132, 1.084], [4.336, 4.599, 3.252], [0.0, 4.599, 3.252], [0.0, 10.731, 3.252], [-4.336, 4.599, 3.252], [-2.168, 3.066, 3.252], [2.168, 9.198, 3.252], [2.168, 3.066, 3.252], [-2.168, 9.198, 3.252], [-2.168, 1.533, 5.42], [2.168, 7.665, 5.42], [2.168, 1.533, 5.42], [-2.168, 7.665, 5.42], [0.0, 6.132, 5.42], [-4.336, 6.132, 5.42], [4.336, 6.132, 5.42], [0.0, 0.0, 5.42], [-0.017, 4.612, 7.579], [-2.128, 9.25, 7.546], [2.153, 3.129, 7.52], [-4.355, 4.58, 7.628], [2.128, 9.161, 7.655], [0.026, 10.774, 7.614], [4.337, 4.61, 7.588], [-2.157, 3.078, 7.56], [0.03, 6.005, 9.82], [-4.266, 6.256, 9.689], [-2.077, 7.702, 9.684], [4.299, 6.246, 9.674], [2.129, 1.643, 9.787], [2.094, 7.692, 9.929], [-2.12, 1.476, 9.671], [-0.035, 12.071, 9.955], [-0.002, 4.436, 12.024], [4.442, 4.785, 11.872], [-2.269, 9.049, 11.943], [-3.416, 5.174, 12.098], [-0.198, 10.467, 12.025], [-6.372, 5.946, 12.144], [-2.199, 2.636, 12.02], [2.36, 2.991, 12.246], [1.083, 8.246, 12.473], [-4.143, 7.896, 13.377], [5.306, 6.805, 13.335], [3.419, 8.411, 13.966], [8.312, 6.515, 13.818], [-1.346, 6.607, 13.994], [2.256, 5.555, 14.034], [-4.508, 5.471, 14.646], [-2.58, 10.488, 14.654], [1.206, 10.194, 14.987], [-2.202, 2.65, 14.993], [2.092, 1.988, 15.253], [-3.57, 7.602, 15.747], [0.037, 4.467, 16.027], [4.392, 6.966, 15.989], [-0.958, 8.519, 16.393], [0.204, 12.47, 16.391], [1.985, 7.769, 16.323], [-2.847, 5.03, 16.406], [3.856, 9.565, 16.432], [6.559, 6.474, 16.923], [-5.928, 5.725, 16.632], [3.744, 4.433, 16.611], [-0.385, 2.213, 17.737], [-0.604, 10.7, 17.837], [1.475, 5.844, 17.693], [-2.866, 2.683, 17.783], [1.855, 9.877, 17.876], [-4.926, 7.61, 17.785], [-2.447, 6.946, 17.834], [3.483, 7.572, 18.832], [-7.402, 6.363, 19.036], [-0.977, 4.762, 19.002], [-3.009, 9.556, 18.874], [-4.324, 5.034, 19.07], [2.177, 3.488, 19.129], [0.124, 8.063, 19.293], [6.663, 6.627, 19.652], [2.013, 9.927, 20.37], [-0.163, 2.429, 20.352], [-2.4, 7.021, 20.271], [4.052, 5.345, 20.478], [-4.885, 7.584, 20.268], [1.568, 5.88, 20.332], [-0.444, 10.58, 20.401], [-2.876, 2.971, 20.347], [4.687, 7.315, 21.702], [-6.086, 5.823, 21.595], [0.29, 4.372, 21.809], [-1.766, 8.986, 21.612], [-2.166, 4.953, 21.603], [-4.21, 9.496, 21.683], [2.221, 7.874, 21.613], [0.022, 12.599, 21.75], [4.074, 9.817, 22.736], [1.964, 2.232, 22.581], [-0.219, 6.942, 22.782], [6.252, 5.287, 23.003], [-3.633, 7.019, 22.891], [2.768, 5.405, 23.149], [0.675, 10.216, 23.194], [-1.511, 2.485, 22.991]]}, "structure_relaxed_in_r2scan": {"lattice_angstrom": [[8.672, 6.132, 0.0], [-8.672, 6.132, 0.0], [-1.468, -0.584, 40.684]], "species": ["Cu", "Cu", "Cu", "Cu", "Cu", "Cu", "Cu", "Cu", "Cu", "Cu", "Cu", "Cu", "Cu", "Cu", "Cu", "Ga", "Cu", "Y", "Y", "Sb", "Y", "Y", "Ga", "Ga", "Sb", "Y", "Y", "Y", "Sb", "Sb", "Sb", "Y", "Sb", "Sb", "Sb", "Sb", "Ga", "Ga", "Ga", "Ga", "Ga", "Sb", "Ga", "Ga", "Sb", "Ga", "Sb", "Sb", "Sb", "Sb", "Sb", "Sb", "Ga", "Ga", "Ga", "Ga", "Sb", "Sb", "Sb", "Sb", "Ga", "Ga", "Ga", "Ga", "Sb", "Sb", "Sb", "Sb", "Ga", "Ga", "Ga", "Ga", "Sb", "Sb", "Sb", "Sb", "Ga", "Ga", "Ga", "Ga", "Sb", "Sb", "Sb", "Sb", "Ga", "Ga", "Ga", "Ga", "Sb", "Sb", "Sb", "Sb", "Ga", "Ga", "Ga", "Ga", "Sb", "Ga", "Ga", "Sb", "Ga", "Sb", "Sb", "Ga", "Ga", "Ga", "Sb", "Ga", "Sb", "Sb", "Sb", "Ga", "Sb", "Sb", "Ga", "Sb", "Ga", "Y", "Ga", "Ga", "Ga", "Ga", "Cu", "Sb", "Sb", "Y", "Y", "Ga", "Y", "Y", "Y", "Y", "Cu", "Sb", "Cu", "Sb", "Cu", "Cu", "Cu", "Ga", "Cu", "Cu", "Sb", "Cu", "Cu", "Cu", "Cu", "Cu", "Cu", "Cu", "Y", "Y", "Y", "Y", "Y", "Y", "Y", "Y", "Cu", "Cu", "Cu", "Cu", "Cu", "Cu", "Cu", "Cu", "Cu", "Cu", "Cu", "Cu", "Cu", "Cu", "Cu", "Cu", "Y", "Y", "Y", "Y", "Y", "Y", "Y", "Y"], "cartesian_positions_angstrom": [[-0.304, 9.491, -16.569], [-4.529, 6.418, -16.594], [3.682, 8.56, -16.57], [-0.508, 5.617, -16.61], [-2.406, 1.706, -16.457], [-6.936, 7.285, -16.464], [-2.853, 9.861, -16.299], [2.011, 4.475, -16.178], [-1.975, 3.709, -15.255], [2.24, 6.675, -15.118], [6.54, 5.683, -15.052], [-2.546, 6.092, -15.219], [-4.303, 4.366, -14.996], [2.045, 9.277, -14.924], [4.099, 4.908, -14.904], [0.263, 11.09, -14.812], [-6.156, 5.776, -14.811], [-4.572, 8.148, -14.365], [-0.507, 8.023, -14.237], [0.107, 4.929, -14.281], [0.048, 1.786, -14.216], [4.658, 7.785, -14.104], [5.424, 4.341, -12.978], [-1.054, 11.506, -12.58], [2.117, 7.82, -12.459], [-2.376, 4.76, -12.439], [2.366, 4.741, -12.351], [-6.592, 4.785, -12.25], [-2.536, 7.808, -11.996], [2.161, 1.663, -11.988], [-2.051, 1.68, -11.867], [-0.027, 7.616, -10.323], [-0.049, 10.828, -9.918], [4.298, 4.837, -9.898], [-4.276, 4.71, -9.899], [0.03, 4.593, -9.857], [-2.371, 9.328, -9.741], [2.369, 9.153, -9.769], [2.279, 3.043, -9.699], [-2.153, 3.034, -9.64], [-0.007, 12.233, -7.631], [-2.182, 7.67, -7.6], [-4.338, 6.101, -7.626], [-0.011, 6.067, -7.592], [2.16, 7.649, -7.565], [4.319, 6.11, -7.594], [-6.505, 7.639, -7.579], [6.496, 7.632, -7.53], [-4.336, 4.599, -5.42], [0.0, 10.731, -5.42], [0.0, 4.599, -5.42], [4.336, 4.599, -5.42], [-2.168, 9.198, -5.42], [2.168, 3.066, -5.42], [2.168, 9.198, -5.42], [-2.168, 3.066, -5.42], [-2.168, 7.665, -3.252], [2.168, 1.533, -3.252], [2.168, 7.665, -3.252], [-2.168, 1.533, -3.252], [0.0, 0.0, -3.252], [4.336, 6.132, -3.252], [-4.336, 6.132, -3.252], [0.0, 6.132, -3.252], [0.0, 10.731, -1.084], [4.336, 4.599, -1.084], [-4.336, 4.599, -1.084], [0.0, 4.599, -1.084], [2.168, 3.066, -1.084], [-2.168, 3.066, -1.084], [-2.168, 9.198, -1.084], [2.168, 9.198, -1.084], [2.168, 1.533, 1.084], [-2.168, 1.533, 1.084], [-2.168, 7.665, 1.084], [2.168, 7.665, 1.084], [4.336, 6.132, 1.084], [0.0, 6.132, 1.084], [-8.672, 6.132, 1.084], [-4.336, 6.132, 1.084], [4.336, 4.599, 3.252], [0.0, 4.599, 3.252], [0.0, 10.731, 3.252], [-4.336, 4.599, 3.252], [-2.168, 3.066, 3.252], [2.168, 9.198, 3.252], [2.168, 3.066, 3.252], [-2.168, 9.198, 3.252], [-2.168, 1.533, 5.42], [2.168, 7.665, 5.42], [2.168, 1.533, 5.42], [-2.168, 7.665, 5.42], [0.0, 6.132, 5.42], [-4.336, 6.132, 5.42], [4.336, 6.132, 5.42], [0.0, 0.0, 5.42], [-0.031, 4.611, 7.574], [-2.126, 9.25, 7.552], [2.15, 3.134, 7.517], [-4.367, 4.585, 7.612], [2.121, 9.162, 7.643], [0.026, 10.772, 7.607], [4.337, 4.613, 7.588], [-2.171, 3.079, 7.565], [0.014, 6.02, 9.81], [-4.299, 6.262, 9.677], [-2.106, 7.702, 9.687], [4.304, 6.249, 9.675], [2.114, 1.651, 9.768], [2.082, 7.698, 9.898], [-2.114, 1.485, 9.664], [-0.037, 12.075, 9.952], [-0.025, 4.444, 12.012], [4.43, 4.816, 11.892], [-2.275, 9.066, 11.952], [-3.549, 5.099, 12.038], [-0.195, 10.48, 12.023], [-6.413, 6.037, 12.162], [-2.262, 2.644, 12.011], [2.34, 3.036, 12.248], [1.081, 8.188, 12.434], [-4.18, 7.974, 13.422], [5.35, 6.786, 13.404], [3.404, 8.359, 13.972], [8.266, 6.526, 13.832], [-1.414, 6.582, 13.862], [2.251, 5.54, 14.102], [-4.514, 5.517, 14.61], [-2.637, 10.429, 14.71], [1.17, 10.182, 14.954], [-2.134, 2.687, 14.969], [2.113, 2.048, 15.297], [-3.553, 7.546, 15.78], [0.042, 4.497, 16.052], [4.396, 6.99, 15.977], [-0.96, 8.434, 16.338], [0.216, 12.472, 16.351], [1.987, 7.8, 16.378], [-2.785, 5.092, 16.359], [3.907, 9.624, 16.474], [6.576, 6.505, 16.846], [-5.945, 5.746, 16.601], [3.754, 4.542, 16.712], [-0.346, 2.233, 17.677], [-0.613, 10.684, 17.743], [1.528, 5.834, 17.733], [-2.848, 2.712, 17.76], [1.888, 9.883, 17.845], [-4.918, 7.597, 17.806], [-2.431, 6.949, 17.889], [3.517, 7.57, 18.879], [-7.38, 6.355, 18.994], [-0.97, 4.731, 18.987], [-2.973, 9.537, 18.88], [-4.289, 5.06, 19.139], [2.233, 3.516, 19.256], [0.176, 8.06, 19.223], [6.692, 6.63, 19.554], [2.055, 9.906, 20.36], [-0.129, 2.387, 20.344], [-2.3, 6.998, 20.319], [4.166, 5.318, 20.493], [-4.836, 7.595, 20.288], [1.553, 5.91, 20.357], [-0.442, 10.558, 20.338], [-2.895, 2.956, 20.353], [4.737, 7.284, 21.7], [-6.027, 5.786, 21.573], [0.363, 4.301, 21.787], [-1.687, 8.957, 21.628], [-2.176, 4.915, 21.611], [-4.198, 9.465, 21.735], [2.218, 7.863, 21.633], [0.009, 12.555, 21.711], [4.093, 9.765, 22.796], [1.962, 2.152, 22.692], [-0.205, 6.85, 22.806], [6.302, 5.257, 23.016], [-3.62, 7.004, 22.926], [2.826, 5.376, 23.149], [0.73, 10.167, 23.122], [-1.477, 2.46, 22.983]]}}], "notes_on_the_results": {"notes": ["at electron barriers under 0.20 eV the Fermi level is inside r²SCAN's own conduction band, whose electrons may hold the barrier up", "in its cell the two crystals have mixed, so the interface isn't abrupt: the barrier there is that of the mixed layer found, and not of the contact's own crystal and face, and the interface energy includes the heat of that reaction, as far as this thin cell and short search let it go", "the search could add or remove atoms at the chemical potentials given, as if from a reservoir, and the interface energy includes what that gained; had the two crystals been their only source, with pure elements left over, the same cells would give −0.30 J/m², or less if those elements reacted in turn", "the calculated gap is 0.2 to 0.4 eV narrower than the measured one"]}, "run_times": ["structure search with the learned potential PET-MAD (182 atoms): 1,255 s on 16 vCPUs (AMD EPYC).", "r²SCAN relaxation in our DFT code (182 atoms): 408 s on 60 vCPUs (AMD EPYC).", "r²SCAN single point in our DFT code (182 atoms): 1,285 s on 60 vCPUs (AMD EPYC)."]}